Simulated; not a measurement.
{"formula": "MgB4", "space_group": "Pnma", "property": "quasiparticle band gap", "method": {"name": "G₀W₀ from r²SCAN, without phonons or spin–orbit coupling", "program": "dft", "known_error": "In our tests on 44 semiconductors without heavy atoms, none an oxide, G₀W₀ from r²SCAN missed the measured band gap by 0.15 eV on average, and was more often too wide."}, "notes": ["The DFT code gives the quasiparticle levels, and our own scripts extrapolate them in plane waves and k-points and interpolate them onto a denser mesh of k-points.", "Coordinates of k are in the reciprocal axes of the conventional cell."], "structure": {"cell": {"a": 5.483, "b": 4.38, "c": 7.398}, "sites": [["Mg", "4c", 0.043, 0.25, 0.1386], ["B", "4c", 0.0521, 0.25, 0.6478], ["B", "4c", 0.2214, 0.25, 0.8477], ["B", "8d", 0.1328, 0.0581, 0.4372]], "relaxed_in": "r²SCAN", "starting_structure": "a measured one from the Crystallography Open Database"}, "values": {"band_gap_eV": 0.79, "gap_type": "indirect", "valence_top_at": "Γ", "conduction_bottom_at": "near k = (0.34, 0, 0.47)", "least_direct_gap_eV": 1.21, "least_direct_gap_at": "near k = (0, 0, 0.15)", "numerical_error_eV": 0.06, "quasiparticle_weight_at_valence_top": 0.79, "quasiparticle_weight_at_conduction_bottom": 0.79, "gap_between_the_same_states_in_r²SCAN_eV": 0.45, "gap_between_the_same_states_with_bare_exchange_eV": 4.1}, "ground_state": {"method": "r²SCAN", "program": "dft", "energy_above_hull_meV_per_atom": 0, "band_gap_eV": 0.45, "magnetic_order": "none"}, "notes_on_the_results": {"notes": ["On 96 k-points, with the screening and the empty bands cut off at 100 eV, G₀W₀'s gap is an unconverged 0.69 eV. Extrapolating the mesh, from 32 and 96 points, changes that by 0.00 eV. Extrapolating the basis, by runs with harder PAW files and cutoffs of up to 260 eV on a coarser mesh, and by a remainder that is fitted to higher cutoffs in small cells, changes it by +0.10 eV. An edge lies between the mesh's points, where the correction is interpolated. The numerical error is about ±0.06 eV, mostly from the basis."]}, "run_times": {"this_property": ["G₀W₀@r²SCAN quasiparticle energies with their ground state, 5 runs (20 atoms): from 14 s (4 k-points, 447 bands, 100 eV screening cutoff) to 16 min (4 k-points, 1,735 bands, 260 eV screening cutoff) on 4 vCPUs, summing to 23 min.", "G₀W₀@r²SCAN quasiparticle energies with their ground state (20 atoms, 96 k-points, 447 bands, 100 eV screening cutoff): 9.8 min on 16 vCPUs (AMD EPYC).", "r²SCAN single point with band energies (20 atoms, 120 k-points, bands at 29 k-points): 11 s on 4 vCPUs (Intel Xeon).", "Together these used 4.1 vCPU-hours."]}}